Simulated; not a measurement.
{"formula": "InAl2As3", "space_group": "Cc", "property": "surface energy and band edges", "of": {"face": "(1 0 1)", "terminations": ["As, with InAl2As at 0.11 Å beneath it as cut", "As, with InAl2As at 0.11 Å beneath it as cut"]}, "method": {"name": "r²SCAN+rVV10 on a slab, with HSE06 for the band edges that are marked so", "program": "dft", "known_error": "In our tests on ten faces, ionisation energies were on average 0.4 eV off in HSE06 and 0.8 in r²SCAN, and up to 1.1 and 1.7 too low (MgO), and seven faces' affinities 0.3 and 0.4 eV off on average, and up to 0.9 and 1.2; the surface energy is untested."}, "notes": ["The band edges are the crystal's own, and leave out the face's states in the gap, which either side may hold.", "The cut breaks 5.6 Al–As (2.44 to 2.47 Å) and 2.8 In–As (2.61 to 2.63 Å) bonds per nm², for the two new faces together.", "The slab's two sides end in the same planes, but their atoms may lie differently, so its energy and stress are their means, and any pair of numbers has one for each.", "The slab is bare and stoichiometric. A learned potential (PET-OMat) chose its cut and starting positions, from which r²SCAN+rVV10 relaxed it, with its middle held. A reconstruction may have been missed.", "The remaining notes are on the crystal's structure and ground state.", "The gap in r²SCAN+rVV10 is typically 20 to 30% too narrow, by our tests."], "structure": {"cell": {"a": 7.094, "b": 12.304, "c": 7.09, "beta": 109.35}, "sites": [["In", "4a", 0, 0.0862, 0], ["Al", "4a", 0.0007, 0.2534, 0.5007], ["Al", "4a", 0.0006, 0.4172, 1], ["As", "4a", 0.1075, 0.4178, 0.3675], ["As", "4a", 0.1329, 0.2605, 0.8693], ["As", "4a", 0.1367, 0.0926, 0.3901]], "relaxed_in": "r²SCAN+rVV10", "starting_structure": "a calculated one from the Alexandria database", "slab": {"atoms": 96, "thickness_A": 16.4, "surface_cell": {"a": 11.57, "b": 12.3, "gamma": 90.0}}}, "values": {"mean_surface_energy_J_per_m2": 0.88, "ionisation_energy_eV": [5.43, 5.44], "electron_affinity_eV": [3.69, 3.7], "ionisation_energy_hse06_eV": [5.58, 5.59], "electron_affinity_hse06_eV": [3.54, 3.55], "empty_surface_states_below_conduction_bottom_eV": 0.39, "mean_tensile_surface_stress_averaged_over_directions_N_per_m": 0.6, "outer_atoms_move_out_from_slab_middle_A": [{"As": 0.2}, {"As": 0.28}]}, "ground_state": {"method": "r²SCAN+rVV10", "program": "dft", "energy_above_hull_meV_per_atom": 3, "magnetic_order": "none"}, "run_times": {"this_property": ["The learned potential PET-OMat, first guess at the structure, which DFT may not use (12 atoms): 8 s on 4 vCPUs (Intel Xeon).", "The learned potential PET-OMat, screening and relaxations of candidate slabs, 5 runs (at most 128 atoms): from 70 s (1 face) to 5.9 min (14 faces) on 16 vCPUs (AMD EPYC), summing to 12 min.", "r²SCAN+rVV10 relaxation in a fixed cell (24 atoms, 9 k-points, cell with vacuum, 4 steps): 99 s on 4 vCPUs (Intel Xeon Platinum 8259CL).", "r²SCAN+rVV10 relaxation in a fixed cell, 3 runs (cell with vacuum, 5 steps): from 37 s (36 atoms, 9 k-points) to 1.8 min (96 atoms, 4 k-points) on 16 vCPUs (AMD EPYC), summing to 3.2 min.", "r²SCAN+rVV10 single point, 7 runs: from 13 s (12 atoms, 36 k-points) to 23 s (12 atoms, 45 k-points) on 4 vCPUs, summing to 2.3 min.", "r²SCAN+rVV10 single point, 19 runs: from 19 s (36 atoms, 9 k-points, cell with vacuum) to 2.6 min (36 atoms, 64 k-points, cell with vacuum) on 16 vCPUs (AMD EPYC), summing to 18 min.", "r²SCAN+rVV10 single point with band energies, 2 runs (cell with vacuum): 42 s (36 atoms, 9 k-points, bands at 20 k-points) and 3.5 min (96 atoms, 4 k-points, bands at 12 k-points) on 16 vCPUs (AMD EPYC).", "r²SCAN+rVV10 single point with band energies, 2 runs (12 atoms, bands at 1 k-point): 14 s (3×3×3 k-mesh) and 16 s (36 k-points) on 4 vCPUs (AMD EPYC).", "HSE06 single point with band energies (12 atoms, 36 k-points, bands at 2 k-points): 38 s on 16 vCPUs (AMD EPYC).", "HSE06 single point, 2 runs (cell with vacuum): 3.4 min (24 atoms, 4 k-points) and 19 min (60 atoms, 2 k-points) on 16 vCPUs (AMD EPYC).", "Together these used 16 vCPU-hours.", "These runs were for 8 cuts of its faces together."]}}